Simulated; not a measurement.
{"film": "amorphous GeSe₂", "gas": "H₂O", "method": "Plane-wave PAW DFT in VASP 6.6.1, at Γ, in fixed periodic cells with one neutral molecule or atom of the gas. The learned potential PET-MAD-S 1.6, with D3, proposed the sites and paths, and chose the optimiser's steps. Any structure here was then relaxed on r²SCAN+rVV10's own forces, with a cutoff of 400 eV and VASP's standard PAW datasets for most non-metals. Those settings also gave the vibrations, and leave multiple bonds such as N₂'s about 1% too long. Energies are single points at those structures, with more accurate datasets and a cutoff of 600 eV, in r²SCAN+rVV10, rev-vdW-DF2, PBE0-D3(BJ) and r²SCAN. The last lacks long-range dispersion, and any of them may prefer another site or path than the first's. Spin is assumed to be absent. Energies have no zero-point or thermal term, unless they say so.", "cells": "The film is modelled by 6 periodic cells, with no surface, which were chosen from 10 for a low energy and a wide gap. First a learned NEP potential quenched them from the melt at a median of about 0.5 K/ps under 0.3 GPa, and the learned PET-MAD-S 1.6 annealed those. r²SCAN, in an earlier build of our DFT code, then aged each by keeping whichever of over 100 local disturbances lowered it, and r²SCAN+rVV10 relaxed it to zero stress. This case tried 5 of them, with their atoms relaxed again in VASP.", "check_against_measurements": "This case has no verdict of its own. r²SCAN+rVV10's medians, with zero-point energy, were compared with measurements by marks that were set beforehand. Plain, melt-quenched amorphous SiO₂ passes, against silica glass. For He, Ne, H₂, O₂, Ar and N₂ the barriers to diffusion are off by 0.11 eV (14%) on average, and the permeabilities, at 200 to 1,000 °C, by a factor of 5. With Kr too, the permeabilities' activation energies are off by 0.16 eV (19%). Ar's barriers are too high, and O₂'s and N₂'s too low. SiO₂ of ordinary density that was built by bond switching is too open: its permeabilities are about 30 times too high, and their activation energies just miss their mark of 25%. A looser set of four barriers to diffusion, whose real films may differ from these cells, is off by 44%, and misses its mark of 35%. He's in amorphous ZrSiO₄ is within 1%, and water's is too low by under 10% in SiO₂ and by about a quarter in porous SiCOH, but H₂'s in hydrogenated carbon is six times too high. Against membranes that probably have pores or defects, with no mark, the activation energies of He and H₂ in SiC:H are six to eight times too high, and in the most methylated SiCOH, He's is about 20% too high and CO₂'s a third of the measured one. So a deposited film may pass a gas far more easily than these cells do.", "known_errors": "These are of the barrier to permeation in r²SCAN+rVV10, with percentages of the values' mean size. A case's cells scatter by 0.42 eV (37%) on average, as a standard deviation, so a median of five is itself rough. In cells of 22 films, nearly all of light elements, eight k-points or single points in a second code (our DFT code) each moved it by under 0.01 eV (under 1%) on average. Relaxing at the final settings moved it by 0.02 eV (1%), mostly through one cell that fell by a fifth. In the learned potential, eight copies of the cell with one molecule lowered it by 0.04 eV (3%) on average, and by up to 0.12 eV, in the 20 that converged. A harder search from another seed gave the same value, to 0.03 eV, in 24 of 28 cells, a lower one in two, a higher one in one, and no path in one. ", "film_alone": {"atoms_in_a_cell": {"Ge": 34, "Se": 68}, "density_g_per_cm3": 4.17, "median_gap_at_Γ_eV": {"r²SCAN+rVV10": 1.17, "rev-vdW-DF2": 0.94, "PBE0-D3(BJ)": 2.36, "r²SCAN": 1.17}}, "definitions": "A cell's path is the lowest that was found on which the gas can go on without end, in any one direction, through the periodic film. A window is a narrow place between two voids, and a top is a maximum of the energy along a path. The barrier to permeation is the highest top's energy minus the free gas's, and is negative where the whole path lies below that. The barrier to diffusion is that top's energy minus the cell's lowest site's, for a gas that has come to equilibrium among the sites. The gas has to stay whole, with no new covalent bond, though it may bind to a metal's ion, and H₂O, NH₃, HF and H₂ to any cation. Nothing here includes pinholes, cracks, grain boundaries, pores wider than a cell or transport after a reaction, any of which can carry far more in a real film. The potential searched the windows, dropping any hop in which the gas reacts, and it alone shows that a path joins up. DFT converged those of its tops that could be the highest, and their rivals, and then relaxed to both sides of the highest. A ring is a loop of the film's bonds at that top. The gas is followed in straight lines from the top to the minima on both sides, and may cross the smallest ring well before or after the top, which counts only if that ring is still whole. A larger ring is also named if one was found around the gas at the top. A top's lowest vibration is taken for the one along the path, and is left out. The gas's vibrations are harmonic, with the film held. One whose force constant is negative or under 0.05 eV/Å² is listed as soft, and is raised to that wherever it's used. The film's strain energy is that of its atoms as they stand, with the gas taken away, minus the relaxed film's. Two of the film's atoms count as bonded up to 0.33 Å beyond their covalent radii's sum, but not a metal to a metal, Si or Ge, nor two cations that only share an edge. A bond is listed as broken or made only if their distance also changes by more than 0.5 Å.", "cells_with_a_value": 5, "doubts": ["Some of these results are doubtful; see the notes after them."], "median_barrier_to_permeation_eV": {"r²SCAN+rVV10": 0.04, "rev-vdW-DF2": 0.05, "PBE0-D3(BJ)": -0.02, "r²SCAN": 0.21}, "methods_with_dispersion_agree_on_that": {"on_the_sign": false, "spread_eV": 0.07}, "median_barrier_to_diffusion_eV": {"r²SCAN+rVV10": 0.6, "rev-vdW-DF2": 0.52, "PBE0-D3(BJ)": 0.57, "r²SCAN": 0.58}, "r²SCAN+rVV10's_medians_with_the_gas's_zero-point_energy_eV": {"permeation": 0.09, "diffusion": 0.57}, "rough_permeability": {"about": "By transition-state theory at each cell's highest top alone: (kT/h) × (q_top/q_gas) × exp(−E/kT) × L²/(3V) ÷ RT. E is the barrier to permeation with no zero-point energy, L the path's repeat and V the cell's volume. q_top is the partition function of the gas's vibrations there, less the lowest, and q_gas the free ideal gas's in a unit volume, both from the bottoms of their wells. Every method takes r²SCAN+rVV10's vibrations. For a dilute gas, the flux through a film is this times the difference in pressure, divided by the thickness. It leaves out other paths and tops, tunnelling, the film's own motion and any change in the film on heating. It's therefore uncertain by a power of ten at best, and by many where the barrier is high, the film is cold or the cells differ. At 25 °C the median cell's lowest site would be half full at about 1e3 Pa, above which the gas isn't dilute and this may not hold.", "median_log10_of_mol_per_m_s_Pa": {"25 °C": {"r²SCAN+rVV10": -16.2, "rev-vdW-DF2": -16.5, "PBE0-D3(BJ)": -15.6, "r²SCAN": -19.2}, "200 °C": {"r²SCAN+rVV10": -15.8, "rev-vdW-DF2": -15.9, "PBE0-D3(BJ)": -15.4, "r²SCAN": -17.7}, "400 °C": {"r²SCAN+rVV10": -15.5, "rev-vdW-DF2": -15.4, "PBE0-D3(BJ)": -15.2, "r²SCAN": -16.8}}, "r²SCAN+rVV10's_in_each_cell": {"25 °C": [-19.7, -16.2, -16.1, -17.5, -14.3], "200 °C": [-18.0, -15.6, -15.8, -16.4, -14.5], "400 °C": [-17.0, -15.2, -15.5, -15.8, -14.5]}}, "by_cell": {"cell 1": {"search": "The potential tried 81 windows and relaxed 112 hops among 116 sites, in 71,872 force calls. The path repeats after 14.3 Å. DFT was run at 3 of its 11 tops, and at 8 of rival paths.", "highest_top": {"energy_above_the_free_gas_eV": {"r²SCAN+rVV10": 0.23, "rev-vdW-DF2": 0.13, "PBE0-D3(BJ)": 0.23, "r²SCAN": 0.42}, "r²SCAN+rVV10": {"it_is": "a converged saddle", "zero-point_energy_above_the_free_gas's_eV": 0.06, "gas's_wavenumbers_per_cm": [110, 200, 300, 360, 460, 1600, 3570, 3640], "gas's_bonds_Å": [0.974, 0.975], "nearest_contacts_Å": "H···Se 2.26, H···Se 2.46, O···Se 2.56, H···Se 3.02, H···Ge 3.20, H···Ge 3.40", "gas's_Bader_charge": -0.06, "from_its_centre_to_the_untouched_film's_nearest_atom_Å": 2.05, "film's_largest_move_Å": "Se 0.97", "film's_strain_energy_eV": 0.46, "film's_bonds_changed": "none", "gas's_atoms_from_its_centre_Å": "O -0.05 0.01 0.04; H 0.18 0.49 -0.77; H 0.59 -0.72 0.07", "film's_atoms_within_4_Å_of_that_centre": "Se 0.04 0.33 2.58; Se -0.37 0.48 -2.96; Se 1.98 -2.65 0.71; Se -2.97 1.85 -0.07; Se 3.03 1.36 -1.27; Ge -2.58 1.06 -2.29"}}, "barrier_to_diffusion_eV": {"r²SCAN+rVV10": 0.79, "rev-vdW-DF2": 0.63, "PBE0-D3(BJ)": 0.74, "r²SCAN": 0.8}, "the_step_across_that_top_in_r²SCAN+rVV10": {"gas's_move_Å": 4.4, "film's_largest_move_Å": 0.9, "smallest_ring_found_that_the_gas_passes_through": "our search found none, but can miss a large one", "top_above_the_minima_on_its_two_sides,_at_the_relaxations'_settings_eV": [0.75, 0.28]}}, "cell 2": {"search": "The potential tried 74 windows and relaxed 96 hops among 114 sites, in 58,275 force calls. The path repeats after 14.8 Å. DFT was run at 5 of its 12 tops, and at 1 of rival paths. It found a dip beside the highest, and so searched on beyond that.", "highest_top": {"energy_above_the_free_gas_eV": {"r²SCAN+rVV10": 0.04, "rev-vdW-DF2": 0.06, "PBE0-D3(BJ)": 0.13, "r²SCAN": 0.21}, "r²SCAN+rVV10": {"it_is": "a converged saddle", "zero-point_energy_above_the_free_gas's_eV": 0.05, "gas's_wavenumbers_per_cm": [130, 170, 200, 230, 360, 1600, 3680, 3770], "gas's_bonds_Å": [0.969, 0.971], "nearest_contacts_Å": "H···Se 2.55, H···Se 2.58, H···Se 2.75, O···Se 2.88, H···Se 3.13, O···Se 3.25", "gas's_Bader_charge": -0.04, "from_its_centre_to_the_untouched_film's_nearest_atom_Å": 2.38, "film's_largest_move_Å": "Se 1.12", "film's_strain_energy_eV": 0.23, "film's_bonds_changed": "none", "gas's_atoms_from_its_centre_Å": "O 0.07 0.00 0.01; H -0.49 -0.57 -0.55; H -0.56 0.62 0.41", "film's_atoms_within_4_Å_of_that_centre": "Se 1.74 -0.93 -2.13; Se 1.64 -0.20 2.41; Se -2.36 -0.10 2.07; Se -1.89 0.06 -2.62; Se 1.27 2.67 -1.38; Ge -0.50 -0.52 3.49; Se -0.81 -3.29 -2.05"}}, "barrier_to_diffusion_eV": {"r²SCAN+rVV10": 0.6, "rev-vdW-DF2": 0.46, "PBE0-D3(BJ)": 0.69, "r²SCAN": 0.58}, "the_step_across_that_top_in_r²SCAN+rVV10": {"gas's_move_Å": 3.5, "film's_largest_move_Å": 1.1, "smallest_ring_found_that_the_gas_passes_through": "our search found none, but can miss a large one", "top_above_the_minima_on_its_two_sides,_at_the_relaxations'_settings_eV": [0.49, 0.05]}}, "cell 3": {"search": "The potential tried 74 windows and relaxed 121 hops among 91 sites, in 64,579 force calls. The path repeats after 14.7 Å. DFT was run at 3 of its 12 tops, and at 13 of rival paths.", "highest_top": {"energy_above_the_free_gas_eV": {"r²SCAN+rVV10": 0.01, "rev-vdW-DF2": 0.03, "PBE0-D3(BJ)": -0.03, "r²SCAN": 0.19}, "r²SCAN+rVV10": {"it_is": "a converged saddle", "zero-point_energy_above_the_free_gas's_eV": 0.06, "gas's_wavenumbers_per_cm": [140, 210, 340, 350, 390, 1560, 3580, 3690], "gas's_bonds_Å": [0.972, 0.974], "nearest_contacts_Å": "H···Se 2.30, H···Se 2.49, O···Se 2.78, H···Se 2.97, H···Ge 3.22, H···Ge 3.34", "gas's_Bader_charge": -0.08, "from_its_centre_to_the_untouched_film's_nearest_atom_Å": 1.84, "film's_largest_move_Å": "Se 1.39", "film's_strain_energy_eV": 0.39, "film's_bonds_changed": "none", "gas's_atoms_from_its_centre_Å": "O 0.03 -0.02 -0.06; H -0.13 -0.54 0.75; H -0.31 0.87 0.13", "film's_atoms_within_4_Å_of_that_centre": "Se 0.58 1.11 -2.54; Se -0.14 -2.65 1.68; Se -1.26 3.17 0.23; Se -1.62 0.43 3.12; Se 1.45 -2.67 -1.87; Ge 1.75 -3.28 0.43; Ge -1.28 2.75 2.57"}}, "barrier_to_diffusion_eV": {"r²SCAN+rVV10": 0.54, "rev-vdW-DF2": 0.53, "PBE0-D3(BJ)": 0.47, "r²SCAN": 0.56}, "the_step_across_that_top_in_r²SCAN+rVV10": {"gas's_move_Å": 3.6, "film's_largest_move_Å": 0.9, "smallest_ring_found_that_the_gas_passes_through": "our search found none, but can miss a large one", "top_above_the_minima_on_its_two_sides,_at_the_relaxations'_settings_eV": [0.12, 0.4]}}, "cell 4": {"search": "The potential tried 74 windows and relaxed 112 hops among 117 sites, in 72,365 force calls. The path repeats after 19.5 Å. DFT was run at 6 of its 13 tops, and at 6 of rival paths.", "highest_top": {"energy_above_the_free_gas_eV": {"r²SCAN+rVV10": 0.11, "rev-vdW-DF2": 0.05, "PBE0-D3(BJ)": -0.02, "r²SCAN": 0.29}, "r²SCAN+rVV10": {"it_is": "the highest of a few structures that were relaxed across the path, as no saddle converged near the proposed one", "zero-point_energy_above_the_free_gas's_eV": 0.06, "gas's_wavenumbers_per_cm": [140, 190, 270, 290, 450, 1520, 3580, 3770], "gas's_bonds_Å": [0.968, 0.975], "nearest_contacts_Å": "H···Se 2.38, H···Se 2.61, H···Ge 2.77, O···Se 2.88, O···Se 2.99, H···Ge 3.34", "gas's_Bader_charge": -0.06, "from_its_centre_to_the_untouched_film's_nearest_atom_Å": 2.47, "film's_largest_move_Å": "Se 0.93", "film's_strain_energy_eV": 0.35, "film's_bonds_changed": {"broken": {"Ge–Se": 1}, "made": {"Se–Se": 1}}, "gas's_atoms_from_its_centre_Å": "O -0.05 -0.04 0.00; H 0.75 -0.13 0.54; H 0.06 0.76 -0.55", "film's_atoms_within_4_Å_of_that_centre": "Se -2.85 -0.63 -0.39; Se 0.48 -1.71 -2.42; Se 0.77 -2.54 1.55; Ge 1.62 2.39 1.29; Se -0.91 2.35 -2.02; Ge 0.59 -3.38 -0.69; Ge -2.97 1.16 -1.90; Se -1.51 -0.79 3.54"}}, "barrier_to_diffusion_eV": {"r²SCAN+rVV10": 0.62, "rev-vdW-DF2": 0.52, "PBE0-D3(BJ)": 0.43, "r²SCAN": 0.62}, "the_step_across_that_top_in_r²SCAN+rVV10": {"gas's_move_Å": 4.6, "film's_largest_move_Å": 1.5, "smallest_ring_found_that_the_gas_passes_through": "our search found none, but can miss a large one", "top_above_the_minima_on_its_two_sides,_at_the_relaxations'_settings_eV": [0.56, 0.21]}}, "cell 5": {"search": "The potential tried 71 windows and relaxed 44 hops among 75 sites, in 32,569 force calls. The path repeats after 14.8 Å. DFT was run at 4 of its 13 tops, and at 0 of rival paths. It found a dip beside the highest, and so searched on beyond that.", "highest_top": {"energy_above_the_free_gas_eV": {"r²SCAN+rVV10": -0.08, "rev-vdW-DF2": -0.1, "PBE0-D3(BJ)": -0.06, "r²SCAN": 0.09}, "r²SCAN+rVV10": {"it_is": "a converged saddle", "zero-point_energy_above_the_free_gas's_eV": 0.05, "gas's_wavenumbers_per_cm": [110, 200, 250, 330, 390, 1550, 3570, 3780], "gas's_bonds_Å": [0.968, 0.975], "nearest_contacts_Å": "H···Se 2.33, O···Se 2.69, H···Se 2.73, H···Se 3.00, H···Se 3.12, O···Ge 3.40", "gas's_Bader_charge": -0.06, "from_its_centre_to_the_untouched_film's_nearest_atom_Å": 2.46, "film's_largest_move_Å": "Se 0.50", "film's_strain_energy_eV": 0.24, "film's_bonds_changed": "none", "gas's_atoms_from_its_centre_Å": "O 0.03 0.02 -0.06; H -0.90 0.14 0.18; H 0.45 -0.45 0.69", "film's_atoms_within_4_Å_of_that_centre": "Se 0.00 1.78 -2.10; Se -1.78 -2.29 1.08; Se 2.19 -1.53 1.80; Ge 2.27 1.12 -2.36; Se 0.30 1.03 3.43; Se 3.49 1.53 -0.33; Se -3.75 0.29 -0.76; Ge 3.84 -0.74 0.31"}}, "barrier_to_diffusion_eV": {"r²SCAN+rVV10": 0.58, "rev-vdW-DF2": 0.46, "PBE0-D3(BJ)": 0.57, "r²SCAN": 0.56}, "the_step_across_that_top_in_r²SCAN+rVV10": {"gas's_move_Å": 3.2, "film's_largest_move_Å": 0.4, "smallest_ring_found_that_the_gas_passes_through": "Ge₁₀Se₁₀", "top_above_the_minima_on_its_two_sides,_at_the_relaxations'_settings_eV": [0.43, 0.06]}}}, "notes_on_the_results": {"doubts": ["The search in cell 1 stopped at its limit, so a lower path is more likely to have been missed there.", "The search in cell 3 stopped at its limit, so a lower path is more likely to have been missed there.", "The search in cell 4 stopped at its limit, so a lower path is more likely to have been missed there.", "In cell 5, r²SCAN+rVV10 confirmed no saddle at 1 of the path's tops, and slid well aside and below the proposal there, so the value may be too low."]}, "run_times": ["r²SCAN+rVV10 relaxation and vibrations of the free gas, in VASP (3 atoms): 507 s on 16 vCPUs (Intel Xeon).", "single points in r²SCAN+rVV10, then rev-vdW-DF2, then r²SCAN, then PBE0-D3(BJ), in VASP, 16 runs (3 to 105 atoms): 158 to 8,654 s each on 16 vCPUs (AMD EPYC, Intel Xeon).", "r²SCAN+rVV10 relaxation of the film alone, in VASP, 12 runs (102 atoms): 829 to 3,483 s each on 16 vCPUs (AMD EPYC, Intel Xeon).", "the search for sites and paths with the learned potential PET-MAD-S 1.6, 5 runs (105 atoms): 3,147 to 6,888 s each on 16 vCPUs (AMD EPYC, Intel Xeon).", "r²SCAN+rVV10 relaxation of the gas at a site, in VASP, 20 runs (105 atoms): 472 to 4,861 s each on 16 vCPUs (AMD EPYC, Intel Xeon).", "r²SCAN+rVV10 search for the saddle at a top, in VASP, 51 runs (105 atoms): 1,079 to 9,422 s each on 16 vCPUs (AMD EPYC, Intel Xeon).", "r²SCAN+rVV10 relaxations from both sides of the highest top, in VASP, 5 runs (105 atoms): 5,097 to 8,761 s each on 16 vCPUs (AMD EPYC).", "single points in r²SCAN+rVV10, in VASP, 10 runs (102 atoms): 741 to 1,563 s each on 16 vCPUs (AMD EPYC, Intel Xeon).", "r²SCAN+rVV10 vibrations of the gas in the held film, in VASP, 10 runs (105 atoms): 3,111 to 8,674 s each on 16 vCPUs (AMD EPYC, Intel Xeon)."]}